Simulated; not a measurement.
{"formula": "NaCrV2O7", "space_group": "C2", "property": "relaxed structure and formation energy", "method": {"name": "r²SCAN+U (U = 1 eV on Cr and 1 eV on V)", "program": "dft", "known_error": "On oxides and halides with a U in our tests, it missed measured formation enthalpies by 0.03 eV per atom and volumes by 1% on average. Its competing phases and elements may have used any of our builds. Put on one zero, their energies agreed within 0.13 meV per atom in nine of ten, but about one magnetic run in fifty ended in another state."}, "notes": ["A learned potential took the relaxation's first steps, and DFT finished it. No distortion of lower symmetry was looked for, except any that an order of spins or orbitals brings, so the crystal may be unstable against one.", "The hull is built from a list of measured and predicted phases of these elements, in the same method. Most of those were relaxed by a learned potential and then loosely by DFT, which in a few left the potential's cell as it was.", "The energies of the metals with a U, and of O₂, F₂ and Cl₂, each have a shift that is fitted to measured formation enthalpies.", "A label such as O1 counts that element's sites, in the structure's order.", "The formation energy is relative to bcc Na, Cr's fitted energy, V's fitted energy and O₂'s fitted energy.", "Our list of phases has no other structure of this formula, so none was compared.", "Its gap is called direct or indirect in the zone of the magnetic cell, which is twice as large as the crystal's primitive cell and folds its bands.", "In our tests on oxides, the gap in r²SCAN with a U missed measured ones by 0.5 eV on average, and was about as often too wide as too narrow.", "r²SCAN+U can choose the wrong magnetic order, or give one to a crystal that really has none."], "values": {"formation_energy_eV_per_atom": -2.378, "energy_above_hull_meV_per_atom": 10, "band_gap_eV": 2.24, "gap_is_direct": true, "least_direct_gap_eV": 2.24, "density_g_per_cm3": 3.51, "volume_Å3_per_atom": 12.41, "magnetic_order": "antiferromagnetic", "kind_of_order_is_decided_in_this_method": true, "net_moment_μB_per_formula_unit": 0.0, "dimensions_of_bonding": 3, "is_polar": true, "nearest_neighbours_Å": {"V–O": 1.68, "Cr–O": 1.97, "Na–O": 2.25}, "neighbours": {"Na": "8 O (4 at 2.25 to 2.30 and 4 at 2.78 to 3.07 Å) [2 more O at 3.60 Å]", "Cr": "6 O (2 at 1.97, 2 at 1.98 and 2 at 1.99 Å) [CrO₆ octahedron, angles 85 to 98°]", "V": "4 O at 1.68 to 1.79 Å [VO₄ tetrahedron, angles 105 to 112°]", "O1": "2 V at 1.79 Å (130° apart) and 2 Na at 2.78 Å", "O2 and O4": "1 V at 1.69 to 1.70 Å, 1 Cr at 1.97 to 1.98 Å (V–O–Cr 128 to 138°) and 1 Na at 2.25 to 2.30 Å", "O3": "1 V at 1.68 Å, 1 Cr at 1.99 Å (V–O–Cr 161°) and 1 Na at 3.07 Å"}, "shortest_distances_of_other_pairs_Å": {"Na–V": 3.11, "Na–Cr": 3.2, "V–V": 3.25, "Cr–V": 3.31}, "lowest_mixture_of_other_formulas": [{"formula": "Na3Cr2V3O12", "space_group": "Ia-3d", "share_of_atoms": 0.545, "formation_energy_eV_per_atom": -2.414, "structure_is_from": "the Materials Project"}, {"formula": "Cr2V4O13", "space_group": "P2_1/c", "share_of_atoms": 0.345, "formation_energy_eV_per_atom": -2.358, "structure_is_from": "the Materials Project"}, {"formula": "NaV3O8", "space_group": "P2_1/m", "share_of_atoms": 0.109, "formation_energy_eV_per_atom": -2.35, "structure_is_from": "the Materials Project"}], "energy_above_that_mixture_meV_per_atom": 10}, "structure": {"cell": {"a": 7.135, "b": 8.259, "c": 4.753, "beta": 102.84}, "sites": [["Na", "2a", 0, 0, 0], ["Cr", "2a", 0, 0.6129, 0], ["V", "4c", 0.2092, 0.2652, 0.4181], ["O", "2b", 0, 0.1736, 0.5], ["O", "4c", 0.1225, 0.785, 0.2695], ["O", "4c", 0.1469, 0.4445, 0.2569], ["O", "4c", 0.2177, 0.6349, 0.811]], "relaxed_in": "r²SCAN+U (U = 1 eV on Cr and 1 eV on V)", "before_relaxation": {"source": "a calculated one from the Open Quantum Materials Database", "space_group": "C2", "cell": {"a": 7.029, "b": 8.347, "c": 4.747, "beta": 102.39}, "sites": [["Na", "2a", 0, 0, 0], ["Cr", "2a", 0, 0.6107, 0], ["V", "4c", 0.213, 0.2654, 0.4178], ["O", "2b", 0, 0.1726, 0.5], ["O", "4c", 0.1167, 0.7863, 0.266], ["O", "4c", 0.1543, 0.4444, 0.2513], ["O", "4c", 0.2193, 0.627, 0.8077]]}}, "notes_on_the_results": {"notes": ["Through its 8 O, Na shares edges with 3 Cr and 2 V, and corners with 2 Na and 6 V. Through its 6 O, Cr shares edges with 3 Na, and corners with 6 V. Through its 4 O, V shares an edge with 1 Na, and corners with 3 Na, 3 Cr and 1 V (V–O–V 130°).", "Occupations of the d shells' natural orbitals, out of 1 for each spin, with U = 1 eV on Cr and 1 eV on V: Cr, majority 0.97, 0.96 × 2, 0.29 × 2 and minority 0.23 × 2, 0.09 × 3; V, 0.37, 0.35, 0.32, 0.30, 0.29 in both spins."]}, "run_times": {"relaxation_and_ground_state": ["The learned potential PET-OMat, first guess at the structure, which DFT may not use (11 atoms): 8 s on 4 vCPUs (Intel Xeon).", "r²SCAN+U single point, 10 runs: from 7 s (11 atoms, 48 k-points, spin-polarised, light settings) to 23 s (11 atoms, 75 k-points, spin-polarised) on 4 vCPUs, summing to 2.1 min.", "r²SCAN+U single point, 3 runs (spin-polarised): from 10 s (11 atoms, 288 k-points) to 20 s (22 atoms, 144 k-points) on 16 vCPUs, summing to 41 s.", "r²SCAN+U relaxation (11 atoms, 75 k-points, spin-polarised, 7 steps): 13 s on 16 vCPUs (Intel Xeon).", "r²SCAN+U single point with band energies, 3 runs (22 atoms, 144 k-points, spin-polarised): from 32 s (bands at 43 k-points) to 61 s (bands at 101 k-points) on 16 vCPUs (Intel Xeon), summing to 2.2 min.", "Together these used 58 vCPU-minutes."]}}